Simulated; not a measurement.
{"formula": "Mn2ScO6", "space_group": "P-31m", "property": "orbital make-up of the electronic states", "method": {"name": "r²SCAN+U (U = 1.7 eV on Mn), with Löwdin's projections of the states", "program": "our DFT code", "known_error": "In our tests on eleven compounds of Cr to Ni, VASP's U, which acts on other orbitals than our DFT code's, gave the d states 1 to 9 points more of the valence edge, in one made the lowest empty state another band's, and moved the d states' centre up by up to 0.4 eV and the anion's p down by up to 0.6 in the five where those were compared, while another choice of orbitals often changes a share by 10 to 60% of itself."}, "notes": ["Our DFT code projects the states on free atoms' orbitals, made orthogonal by Löwdin's method, and our own script averages over energy, so counts and shares are approximate.", "A shell's centre is the mean energy of the middle 80% of its filled states, over all its element's atoms, and its marks are the means around their 10% and 90% points. Its count includes its share of the bonds, so a formally empty shell has one too.", "What a shell has below the lowest energy that is counted, as in the 2s bands of N, O and F, is left out, so its count can be short.", "Energies are from the Fermi level, and states are counted down to −12 eV. A shell may have gaps between its marks, so its centre is a mean and needn't be a level. Weight in a distant band can pull a mark far out, and the centre too.", "The U lowers the filled states of the shell that it acts on and raises the empty ones, so these figures depend on its size.", "Densities of states are of both spins, and are converged to about 5%, except beside narrow peaks and in dips. Those at the Fermi level are averaged over about 0.1 eV, so beside a steep edge they take in its tail.", "The rest of the states lies in shells that aren't named, such as most elements' outer s, or in no orbital, as between the atoms. Most metals' empty p shells aren't projected on, so their neighbours' counts and shares take in part of that weight.", "The d shell of Sc is wide enough to take in part of the neighbours' states, so its weight in the filled states and at the Fermi level can be too high.", "The remaining notes are on the crystal's structure and ground state.", "r²SCAN+U can choose the wrong magnetic order, or give one to a crystal that really has none."], "caution": "The crystal's structure or ground state is in some doubt; see the notes after the results.", "values": {"filled_shells": {"Mn 3d": {"electrons_per_atom": 4.7, "centre_eV": -4.09, "lower_mark_eV": -6.0, "upper_mark_eV": -1.4}, "Sc 3d": {"electrons_per_atom": 1.1, "centre_eV": -3.2, "lower_mark_eV": -5.3, "upper_mark_eV": -1.1}, "O 2p": {"electrons_per_atom": 4.9, "centre_eV": -2.87, "lower_mark_eV": -5.2, "upper_mark_eV": -0.8}}, "states_at_the_fermi_level_per_eV_per_atom": 0.8, "mean_states_per_eV_per_atom_in_ranges_from_the_fermi_level": {"−1.5 to 0 eV": 0.65, "−0.3 to 0 eV": 0.37, "0 to 0.3 eV": 0.39, "0 to 1.5 eV": 0.079}, "shares_at_the_fermi_level_percent": {"O 2p": 85, "Mn 3d": 13, "Sc 3d": 1, "the rest": 1}, "states_at_the_fermi_level_per_eV_per_atom_of_its_element": {"Mn 3d": 0.46, "Sc 3d": 0.091, "O 2p": 1.02}}, "structure": {"cell": {"a": 4.874, "c": 4.491}, "sites": [["Mn", "2c", "1/3", "2/3", 0], ["Sc", "1b", 0, 0, 0.5], ["O", "6k", 0.3553, 0, 0.2279]], "relaxed_in": "r²SCAN+U (U = 1.7 eV on Mn)", "starting_structure": "a calculated one from the Alexandria database"}, "ground_state": {"method": "r²SCAN+U", "program": "our DFT code", "energy_above_hull_meV_per_atom": 82, "magnetic_order": "ferromagnetic"}, "notes_on_the_results": {"notes": ["Within 1.5 eV of the Fermi level the density of states, per eV and atom and averaged over about 0.1 eV, is highest (0.96) at −1.40 eV. Within 1.5 eV of the Fermi level it is lowest (0.000) at +1.30 eV.", "The remaining notes are on the crystal's structure and ground state.", "The electrons with a U may settle in several states, and this is the lowest that a search found in this cell.", "The crystal comes out as a metal with its U, which suits insulators: a U favours moments, and an order of charges or orbitals that would open a gap can be missed."]}, "run_times": {"this_property": ["Our DFT code, r²SCAN+U single point with density of states (9 atoms, 648 k-points, 3,840-point k-mesh for the density of states, spin-polarised): 30 s on 16 vCPUs (AMD EPYC)."]}}